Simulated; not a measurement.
{"formula": "NaPbMnCl6", "space_group": "C2", "property": "electric field gradients and quadrupole couplings", "method": {"name": "r²SCAN+U+rVV10 (U = 1.7 eV on Mn)", "program": "dft", "known_error": "In our tests on 74 crystals, none a known magnet or with a U, 83 quadrupole couplings lay typically 10% from the measured ones, but small ones can be far off, and in four salts with nearly degenerate d orbitals Fe's Mössbauer splittings were mostly 1.6 to 3 times too large."}, "notes": ["The gradients are for atoms at rest. Vzz is the tensor's principal value of largest size. A coupling is the size of eQVzz/h, for the isotope's tabulated quadrupole moment Q (Stone, IAEA, INDC(NDS)-0833, 2021). A site's number counts its element's sites in the structure's order.", "Spin–orbit coupling is left out, which can move the gradients at and beside Pb. In our tests it moved some heavy elements' by next to nothing, and Bi's in Bi₂Se₃ by over half.", "We haven't compared a gradient at Pb with measurement, so the known error doesn't cover it.", "The gradients are those of the magnetic state, whose order, uneven filling of the orbitals or slight distortion can give a site a gradient or an asymmetry that the structure's symmetry forbids. Where it makes a site's atoms differ, the largest is given. An NQR line leaves out the hyperfine field of that order, which would split it.", "The remaining notes are on the crystal's structure and ground state.", "In our tests on five chlorides and bromides, the gap in r²SCAN with a U was up to 1.5 eV too narrow.", "r²SCAN+U+rVV10 can choose the wrong magnetic order, or give one to a crystal that really has none."], "caution": "The crystal's structure or ground state is in some doubt; see the notes after the results.", "structure": {"cell": {"a": 6.725, "b": 11.396, "c": 6.081, "beta": 91.11}, "sites": [["Na", "2a", 0, 0, 0], ["Pb", "2b", 0, 0.3182, 0.5], ["Mn", "2a", 0, 0.6621, 0], ["Cl", "4c", 0.14, 0.809, 0.2234], ["Cl", "4c", 0.1498, 0.5201, 0.218], ["Cl", "4c", 0.1905, 0.1565, 0.2532]], "relaxed_in": "r²SCAN+U+rVV10 (U = 1.7 eV on Mn)", "starting_structure": "a calculated one from the Alexandria database"}, "values": {"sites": {"Na": {"Vzz_1e21_V_per_m2": 0.31, "asymmetry": 0.35, "isotope": "23Na", "quadrupole_coupling_size_MHz": 0.779, "highest_NQR_line_MHz": 0.398}, "Pb": {"Vzz_1e21_V_per_m2": 14.5, "asymmetry": 0.05}, "Mn": {"Vzz_1e21_V_per_m2": -2.18, "asymmetry": 0.05, "isotope": "55Mn", "quadrupole_coupling_size_MHz": 17.4, "highest_NQR_line_MHz": 5.21}, "Cl1": {"Vzz_1e21_V_per_m2": 15.5, "asymmetry": 0.39, "Vzz_axis": "towards a neighbouring Mn", "isotope": "35Cl", "quadrupole_coupling_size_MHz": 30.5, "highest_NQR_line_MHz": 15.7}, "Cl2": {"Vzz_1e21_V_per_m2": 17.0, "asymmetry": 0.35, "Vzz_axis": "towards a neighbouring Mn", "isotope": "35Cl", "quadrupole_coupling_size_MHz": 33.6, "highest_NQR_line_MHz": 17.2}, "Cl3": {"Vzz_1e21_V_per_m2": 10.7, "asymmetry": 0.5, "Vzz_axis": "at 29° to its shortest bond (to Mn)", "isotope": "35Cl", "quadrupole_coupling_size_MHz": 21.2, "highest_NQR_line_MHz": 11.0}}}, "ground_state": {"method": "r²SCAN+U+rVV10", "program": "dft", "energy_above_hull_meV_per_atom": 45, "magnetic_order": "ferromagnetic"}, "notes_on_the_results": {"notes": ["By Löwdin's projections, Cl1's p orbital along the axis of Vzz holds 1.67 electrons, and the two across it 1.92 each on average; Cl2's p orbital along the axis of Vzz holds 1.66 electrons, and the two across it 1.93 each on average; Cl3's p orbital along the axis of Vzz holds 1.73 electrons, and the two across it 1.92 each on average. These counts move charge from anions to cations, so they compare only between sites with like neighbours, and to about 0.03 electron. In our tests such counts followed large changes of a gradient, but not always those of about 10%.", "The remaining notes are on the crystal's structure and ground state.", "The crystal's relaxation began in space group P312 with 9 atoms in the primitive cell, and didn't keep that symmetry.", "The electrons with a U may settle in several states, and this is the lowest that a search found in this cell."]}, "run_times": {"this_property": ["r²SCAN+U+rVV10 single point with electric field gradients (9 atoms, 192 k-points, spin-polarised): 50 s on 16 vCPUs (Intel Xeon).", "r²SCAN+U+rVV10 single point (9 atoms, 192 k-points, spin-polarised): 42 s on 16 vCPUs (Intel Xeon).", "Together these used 25 vCPU-minutes."]}}